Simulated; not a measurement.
{"formula": "Hf2Cr3Si4", "space_group": "P2_1/c", "property": "altermagnetism and spin splitting", "method": {"name": "r²SCAN", "program": "dft", "known_error": "Its classing of a given order agreed with a second analysis for all 137 antiferromagnets in our tests, so it is as sure as the calculated order and structure."}, "notes": ["The values leave out spin–orbit coupling.", "The remaining notes are on the crystal's structure and ground state.", "r²SCAN can give a metal moments that are too large, or that the real one lacks, and can choose the wrong order."], "values": {"is_altermagnet": false, "largest_spin_moment_within_a_sphere_μB": 1.63, "best_other_order_less_best_altermagnet_meV_per_magnetic_atom": -33}, "structure": {"cell": {"a": 6.49, "b": 6.48, "c": 6.437, "beta": 109.65}, "sites": [["Hf", "4e", 0.3093, 0.17, 0.439], ["Cr", "2a", 0, 0, 0], ["Cr", "4e", 0.2522, 0.6569, 0.2476], ["Si", "4e", 0.0074, 0.635, 0.8697], ["Si", "4e", 0.4117, 0.5476, 0.6359]], "relaxed_in": "r²SCAN", "starting_structure": "a calculated one from the Alexandria database"}, "ground_state": {"method": "r²SCAN", "program": "dft", "energy_above_hull_meV_per_atom": 0, "magnetic_order": "antiferromagnetic"}, "notes_on_the_results": {"notes": ["In the calculated order, spins are parallel out to 3.44 Å, and opposed in half of the Cr2–Cr2 pairs at 4.24 Å and in all at 4.56 Å. An element's sites are numbered as they come in the structure. The real crystal's pattern can be another.", "It isn't an altermagnet, since a translation takes one spin's atoms to the other's, which makes the two spins' bands the same at every k-point. Of the orders that were searched, the best altermagnet lies 33 meV per Cr higher. That compares the best order of each sort on the structure and k-points of the search's rougher runs, and so leaves out what each gains by relaxing."]}}